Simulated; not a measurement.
{"formula": "Cs2CdSn3Se8", "space_group": "P2_12_12_1", "property": "point defect", "of": {"defect": "N on Se's site", "site": ["Se", "4a", 0.0151, 0.107, 0.7376]}, "method": {"name": "DD-RSH-CAM supercell at one k-point, with the atoms held where r²SCAN+rVV10 left them after a search in PBEsol, and corrected for its size", "program": "VASP 6.6.1, with our DFT code for the band gap and the permittivities, and pydefect 0.10.1 for the correction", "known_error": "Four deep acceptors' levels were 0.4 to 1.2 eV deeper than measured."}, "notes": ["Only the nearest neighbours are listed, so longer bonds may be left out.", "The remaining notes are on the crystal's structure and ground state.", "The gap in r²SCAN+rVV10 is typically 20 to 30% too narrow, by our tests."], "structure": {"cell": {"a": 7.962, "b": 12.67, "c": 18.559}, "sites": [["Cs", "4a", 0.2442, 0.1844, 0.1565], ["Cs", "4a", 0.249, 0.8787, 0.0499], ["Cd", "4a", 0.0169, 0.9978, 0.3461], ["Sn", "4a", 0.0077, 0.479, 0.6535], ["Sn", "4a", 0.2341, 0.4258, 0.9847], ["Sn", "4a", 0.2393, 0.4433, 0.3231], ["Se", "4a", 0.0088, 0.1163, 0.9499], ["Se", "4a", 0.0151, 0.107, 0.7376], ["Se", "4a", 0.0253, 0.8751, 0.2298], ["Se", "4a", 0.0337, 0.8682, 0.4587], ["Se", "4a", 0.2358, 0.6323, 0.1588], ["Se", "4a", 0.2352, 0.6239, 0.9542], ["Se", "4a", 0.2411, 0.8596, 0.8506], ["Se", "4a", 0.2411, 0.6418, 0.3546]], "relaxed_in": "r²SCAN+rVV10", "starting_structure": "a measured one from the Crystallography Open Database"}, "values": {"host_band_gap_eV": 2.6, "stable_charges": [0, -1], "further_charges_may_be_stable": true, "transition_levels": [{"charges": "0/-1", "above_valence_band_eV": 1.58, "below_conduction_band_eV": 1.02}]}, "ground_state": {"method": "r²SCAN+rVV10", "program": "our DFT code", "energy_above_hull_meV_per_atom": 0, "magnetic_order": "none"}, "notes_on_the_results": {"notes": ["Charges from +1 to −1 were calculated, in a supercell of 112 atoms whose images lie 15.0 Å apart. There, at one mean-value k-point, away from Γ, VASP relaxed 13 defect structures with PBEsol, and then, with r²SCAN+rVV10, the best at each charge that the defect held. A relaxation stops, often at its first step in the second functional, once it is predicted to gain under 4 meV more in the first or 8 meV in the second, and that gain is counted. One that runs out of steps may have up to 50 meV left. The size correction (after Kumagai and Oba) uses a static permittivity taken as 7.8 to 11.7 by axis. In our DFT code's perturbation theory with r²SCAN a polar vibration is too near zero in frequency to fix the permittivity, and that vibration is taken as real and very soft. Of three sites it is on the one that is lowest at a charge of −1, by 0.76 and 0.89 eV in PBEsol. Its other charges were started only there, and on another site its levels may differ. Of the eight sites that Se has, only three were calculated.", "VASP then ran DD-RSH-CAM on three of the defect's structures and on the perfect cell, with the atoms held. Those are the states that were stable in r²SCAN or might become so, and the hybrid hasn't tested any other charge. The valence-band top is the perfect cell's highest level, moved by r²SCAN's step from its k-point to the true top, and the gap of 2.6 eV is DD-RSH-CAM's by our DFT code. These values leave out spin–orbit coupling, which narrows the ground state's gap by 0.08 eV. DD-RSH-CAM's share of exact exchange falls from 100% at short range to 18% at long range, which is the inverse of the crystal's electronic permittivity, and is half way between at 0.4 Å.", "As the Fermi level rises through the gap, the defect's charge goes from 0 to −1. (0/−1) lies 1.58 eV above the valence-band top and 1.02 eV below the conduction-band bottom. No positive state was found to be stable in the gap (but no starting structure put a second hole into the first one's distortion).", "Counting from the valence-band top, the study from r²SCAN+rVV10's energies, in HSE06's gap of 2.0 eV, has (0/−1) at 1.02 eV. That puts (0/−1) 1.00 eV below HSE06's conduction-band bottom. That study's energy at a charge of 0 isn't plain r²SCAN's, whose self-interaction tends to spread a carrier. The trapped hole's energy is taken from its orbital, as calculated in the same structure without that carrier.", "At a charge of −1, it has 2 Sn at 2.00 Å, where Se had 2 Sn at 2.55 to 2.60 Å, and lies 0.7 Å off the site. At a charge of 0, with one unpaired electron and 84% of the atoms' spin on one N, it has 2 Sn at 2.05 to 2.08 Å, where Se had 2 Sn at 2.55 to 2.60 Å, and lies 0.8 Å off the site.", "With self-interaction taken out, the study in r²SCAN traps a hole 1.02 eV from the valence-band top, at a charge of 0. Methods can differ by half an eV or more on such a carrier, even on one structure."]}, "run_times": {"this_property": ["Our DFT code, r²SCAN DFPT permittivity and Born charges with their ground state (56 atoms, 12 k-points, 24-point k-mesh for the density and further k-points of its own for the field's response): 10 min on 16 vCPUs (AMD EPYC).", "Our DFT code, RPA@r²SCAN dielectric matrix at one q-point with its ground state (56 atoms, 1 k-point, 7,810 empty bands, 100 eV screening cutoff): 90 min on 16 vCPUs (Intel Xeon).", "Our DFT code, DD-RSH-CAM single point (56 atoms, 4 k-points): 16 min on 32 vCPUs (AMD EPYC).", "Our DFT code, DD-RSH-CAM's screened stand-in single point with band energies (56 atoms, 4 k-points, bands at 1 k-point): 18 min on 32 vCPUs (AMD EPYC).", "Our DFT code, r²SCAN single point, 2 runs (56 atoms): 22 s (6 k-points) and 2.6 min (24 k-points) on 16 vCPUs.", "Our DFT code, r²SCAN single point with band energies, 3 runs (56 atoms, 6 k-points): from 2.4 min (bands at 27 k-points) to 6.4 min (bands at 14 k-points) on 16 vCPUs (Intel Xeon), summing to 13 min.", "Our DFT code, HSE06 single point with band energies (56 atoms, 4 k-points, bands at 1 k-point): 24 min on 32 vCPUs (Intel Xeon).", "Our DFT code, r²SCAN single point with band energies (56 atoms, 18 k-points, bands at 4 k-points): 55 s on 16 vCPUs (AMD EPYC).", "Our DFT code, r²SCAN DFPT Γ-point phonons, permittivity and Born charges with their ground state (56 atoms, 12 k-points, 24-point k-mesh for the density and further k-points of its own for the field's response): 31 min on 16 vCPUs (AMD EPYC).", "pydefect, finite-size charge corrections, 20 runs: 2 to 4 s each on 4 vCPUs, summing to 52 s.", "Its runs, timed or not, include those on the perfect crystal, and the semilocal search for the defect's structures."]}}